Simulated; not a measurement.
{"title": "On Mo(110) with an adatom, one Mo atom takes 2 hfac", "sort": "ligands on a metal's adatom", "process": "A model of a step in thermal atomic layer etching. Materials and reagents are varied systematically, so this pair needn't be a known or workable etch.", "surface": "Mo(110) with an adatom. The reacting atom is the added Mo. It starts with 4 Mo as neighbours.", "notation": "Each energy is that of its equation's right side less the left, so it's negative where energy is released. What isn't in square brackets is a gas. hfac is hexafluoroacetylacetonate.", "series": [{"series": "On metals with an adatom, a metal atom takes 2 hfac", "what_changes": "the surface", "here": "Mo(110) with an adatom"}, {"series": "On Mo(110) with an adatom, one Mo atom takes 2 of an anionic ligand", "what_changes": "the ligand", "here": "hfac"}, {"series": "On Mo(110) with an adatom, one Mo atom takes one hfac after another", "what_changes": "their number", "here": 2}], "method": {"slab": "The slab was cut from the crystal at r²SCAN+rVV10's lattice, with 3 atomic layers, of which the lowest is held at the bulk's places. One further atom sits where the crystal would go on. For this record DFT relaxed all but the 25 held atoms of the slab's 76 (Mo₇₆), in a periodic cell of 15.72 by 13.61 Å at 55° (1.75 nm²) that is 25 Å high.", "dft": "Plane-wave PAW DFT in our DFT code, with a cutoff of 570 eV (around which the plane waves fade out), a 3×3 mesh of k-points centred on Γ, Gaussian smearing of 0.1 eV and a dipole correction. Each gas is one molecule in a box, at the same cutoff. Structures were converged on r²SCAN+rVV10's own forces, to 0.03 eV/Å unless a doubt says otherwise, by our optimiser, in which a learned potential only chooses the next point. Each energy is then a single point with a search for lower electronic states, magnetic ones included. The values in rev-vdW-DF2 and RPBE are such single points on r²SCAN+rVV10's structures, and not those methods' own minima or saddles. RPBE has no dispersion term, so can put a state that dispersion binds, as it does a large adsorbed molecule, far too high.", "search": "Each changed surface was searched with the potential PET-MAD-S 1.6, learned from r²SCAN without spin, with D3(BJ) added, in 144 to 192 relaxations from random starts, short hot dynamics and ligands placed anew. The lowest forms were then annealed and ranked again by a second learned potential, for further starts. Only forms in which every ligand is whole and bonded to the reacting atom, and no other metal atom has moved by over 1.6 Å, were counted. Each ligand also had to be no more than 0.3 Å further from the adatom than from the terrace. Molecules' shapes and spins were searched with the learned potential OrbMol-v2. DFT relaxed the lowest one or few of each, and its own lowest is given. A lower form may exist.", "crystal": "The bulk crystal is Mo in the space group Im-3m, relaxed in r²SCAN+rVV10, with a 21×21×21 mesh of k-points."}, "known_errors": ["This sort of step hasn't been checked against measurements on surfaces.", "A search with twice the effort and another seed led DFT to a form of one of the changed surfaces over 0.1 eV lower in 11 of 46 repeated cases (by up to 1.33 eV). Those repeats were made without any deeper search. On halides, slabs with 1.5 to 2.1 times the atoms changed 12 cases' energies by 0.076 eV on average (2.1% of their mean size), and by at most 0.22. VASP, on the same structures and where it found the same total moments, changed 26 cases' energies by 0.035 eV on average (1.3% of their mean size), and by at most 0.18. A finer k-mesh changed 24 cases' energies by 0.007 eV on average (0.2% of their mean size), and by at most 0.08.", "Molecules and crystals passed our check of the changes between like cases, against measured or tabulated enthalpies, which include the vibrations that these energies lack. r²SCAN+rVV10's mean errors, with their shares of the enthalpies' mean size, were 0.17 eV (5%) for 19 sublimations of halides, 0.10 eV (9%) for 13 gaseous dimers and adducts, 0.31 eV (33%) for 9 gas reactions that each exchange two to four F for Cl (half of it from InF₃ alone) and 0.33 eV (35%) for 4 reactions that form gaseous acetylacetonates. In the first two groups its values mostly lie above the enthalpies. On r²SCAN+rVV10's structures the four shares were 4, 8, 50 and 52% in HSE06-D3(BJ); 11, 10, 39 and 46% in rev-vdW-DF2; 43, 42, 41 and 53% in RPBE; 4, 5, 35 and 24% in ωB97M-V.", "Energies are electronic ones, extrapolated to no smearing, with no zero-point, thermal or entropy terms and no spin–orbit coupling. They hold for this slab and coverage, and the slab's size wasn't varied for this case.", "These are differences between minima. No barrier was calculated, nor any decomposition of the ligands, and each gas is the one written molecule, though some would condense or form larger ones."], "values": [{"quantity": "energy to take up the last ligand from its acid", "definition": "[the surface with 1 hfac on its Mo atom] + Hhfac → [the surface with 2 hfac on its Mo atom] + 0.5 H₂", "eV": {"r²SCAN+rVV10": -4.54, "rev-vdW-DF2": -3.97, "RPBE": -1.78}, "agreement": "The 2 methods with dispersion agree on the sign, and span 0.57 eV, or 13% of r²SCAN+rVV10's value. RPBE, without dispersion, has the same sign as r²SCAN+rVV10."}, {"quantity": "energy for the atom to leave with its ligands", "definition": "[the surface with 2 hfac on its Mo atom] → [the surface without its Mo atom] + Mo(hfac)₂", "eV": {"r²SCAN+rVV10": 8.53, "rev-vdW-DF2": 8.13, "RPBE": 3.58}, "agreement": "The 2 methods with dispersion agree on the sign, and span 0.40 eV, or 5% of r²SCAN+rVV10's value. RPBE, without dispersion, has the same sign as r²SCAN+rVV10."}, {"quantity": "energy of the whole removal from this site", "definition": "[the starting surface] + 2 Hhfac → [the surface without its Mo atom] + Mo(hfac)₂ + H₂", "eV": {"r²SCAN+rVV10": 0.11, "rev-vdW-DF2": 0.79, "RPBE": 0.58}, "agreement": "The 2 methods with dispersion agree on the sign, and span 0.68 eV, at least twice the size of r²SCAN+rVV10's value. RPBE, without dispersion, has the same sign as r²SCAN+rVV10."}, {"quantity": "energy of the whole removal from the bulk crystal", "definition": "[one Mo atom's share of the bulk crystal] + 2 Hhfac → Mo(hfac)₂ + H₂", "eV": {"r²SCAN+rVV10": 1.04, "rev-vdW-DF2": 1.67, "RPBE": 1.35}, "agreement": "The 2 methods with dispersion agree on the sign, and span 0.63 eV, or 61% of r²SCAN+rVV10's value. RPBE, without dispersion, has the same sign as r²SCAN+rVV10."}], "notes": ["In the search for the surface with 1 hfac on its Mo atom, the learned potential met a form 0.20 eV below its own lowest, in which a ligand was no longer bonded to the reacting atom, and which DFT didn't calculate. That form was passed over, so the state may be metastable.", "In the surface with 1 hfac on its Mo atom one hfac has a Bader charge of -2.2, so the surface has reduced it, and it's no longer a plain singly charged anion.", "In the search for the surface with 2 hfac on its Mo atom, the learned potential met a form 1.15 eV below its own lowest, in which a ligand broke up or bonded to another atom than a metal's, and which DFT didn't calculate. That form was passed over, so the state may be metastable.", "In the surface with 2 hfac on its Mo atom one hfac has a Bader charge of -2.2, so the surface has reduced it, and it's no longer a plain singly charged anion.", "For Mo(hfac)₂, a form whose total moment is 2 μB smaller lies only 0.21 eV higher in r²SCAN+rVV10. The other methods didn't calculate it."], "states": {"about": "All of these are r²SCAN+rVV10's, unless a key names another method. An atom's number is its place in the cell, and a bonded neighbour is any atom within about 1.3 times the sum of the covalent radii. Atoms' moments are Hirshfeld's. Where a molecule has no bound empty level, its LUMO is a state of its box. A d band's centre is taken from 10 eV below the Fermi level to 5 eV above. The dipole is the whole cell's, and is positive where its positive end is on top. Numbers differ from state to state. Positions are those of the reacting atom, its ligands and their bonded neighbours, or of the atoms around a vacancy, with the vacuum along +z.", "each": [{"state": "the starting surface", "formula": "Mo₇₆", "bonded_neighbours_Å": {"Mo76": "Mo63 2.39, Mo64 2.39, Mo68 2.76, Mo59 2.76"}, "bonds_that_tie_it_to_the_surface_Å": {"Mo76": [2.39, 2.39, 2.76, 2.76]}, "bader_charges_e": {"Mo76": -0.08}, "work_function_eV": 4.55, "d_band_centres_from_the_fermi_level_eV": {"Mo76": -0.06}, "dipole_e_Å": 0.25, "positions_Å": "Mo59 11.00 2.27 10.39; Mo63 9.42 4.45 10.30; Mo64 12.59 4.45 10.30; Mo68 11.00 6.63 10.39; Mo76 11.00 4.45 12.09"}, {"state": "the surface with 1 hfac on its Mo atom", "formula": "Mo₇₆C₅HO₂F₆", "other_starts_relaxed_by_dft_lie_higher_by_eV": [0.26, 0.43, 0.46], "bonded_neighbours_Å": {"Mo76": "O77 2.21, Mo63 2.36, Mo59 2.47, Mo64 2.56, Mo68 3.28"}, "bonds_that_tie_it_to_the_surface_Å": {"Mo76": [2.36, 2.47, 2.56, 3.28]}, "ligands'_bonds_to_metal_atoms_Å": ["hfac: O77–Mo64 2.15, O77–Mo68 2.20, O77–Mo76 2.21, C78–Mo69 2.22, C83–Mo69 2.50, C83–Mo73 2.39, C84–Mo73 2.17, O89–Mo68 2.13, O89–Mo72 2.17"], "rise_from_its_starting_place_Å": 0.02, "bader_charges_e": {"Mo76": 0.27, "O77": -1.18, "O89": -1.13, "sum over the ligands": -2.23}, "work_function_eV": 4.74, "d_band_centres_from_the_fermi_level_eV": {"Mo76": -0.09}, "dipole_e_Å": 0.05}, {"state": "the surface with 2 hfac on its Mo atom", "formula": "Mo₇₆C₁₀H₂O₄F₁₂", "other_starts_relaxed_by_dft_lie_higher_by_eV": [0.18, 0.23], "bonded_neighbours_Å": {"Mo76": "O103 2.05, O77 2.05, O89 2.08, O91 2.08, Mo64 2.57, Mo63 2.57, Mo59 2.95, Mo68 2.96"}, "bonds_that_tie_it_to_the_surface_Å": {"Mo76": [2.57, 2.57, 2.95, 2.96]}, "ligands'_bonds_to_metal_atoms_Å": ["hfac: O77–Mo64 2.13, O77–Mo76 2.05, C78–Mo69 2.21, C83–Mo69 2.42, C84–Mo68 2.46, C84–Mo73 2.39, O89–Mo68 2.11, O89–Mo76 2.08", "hfac: O91–Mo59 2.11, O91–Mo76 2.08, C92–Mo54 2.39, C92–Mo59 2.46, C97–Mo58 2.42, C98–Mo58 2.21, O103–Mo63 2.13, O103–Mo76 2.05"], "rise_from_its_starting_place_Å": 0.22, "bader_charges_e": {"Mo76": 1.29, "O77": -1.14, "O89": -1.15, "O91": -1.15, "O103": -1.14, "sum over the ligands": -4.4}, "moments_muB": {"cell": 0.97, "Mo76": 0.91, "O77": 0.03, "O89": 0.03, "O91": 0.03, "O103": 0.03}, "work_function_eV": 4.74, "d_band_centres_from_the_fermi_level_eV": {"Mo76": -0.41}, "dipole_e_Å": 0.06, "positions_Å": "Mo54 9.44 0.13 10.51; Mo58 7.81 2.20 10.35; Mo59 11.09 2.22 10.37; Mo62 6.24 4.47 10.30; Mo63 9.36 4.46 10.34; Mo64 12.65 4.43 10.34; Mo65 15.76 4.43 10.30; Mo68 10.92 6.67 10.37; Mo69 14.20 6.69 10.35; Mo73 12.57 8.76 10.51; Mo76 11.01 4.44 12.31; O77 13.03 4.78 12.41; C78 13.84 5.93 12.39; C79 15.00 5.63 13.30; F80 15.72 4.55 12.81; F81 14.63 5.27 14.53; F82 15.87 6.64 13.42; C83 13.29 7.28 12.51; C84 11.86 7.56 12.46; C85 11.35 8.60 13.44; F86 11.39 8.14 14.70; F87 12.10 9.72 13.40; F88 10.07 8.95 13.19; O89 10.94 6.51 12.48; H90 13.88 7.97 13.10; O91 11.07 2.37 12.48; C92 10.15 1.33 12.46; C93 10.65 0.29 13.44; F94 11.93 -0.06 13.19; F95 9.90 -0.83 13.41; F96 10.62 0.75 14.70; C97 8.72 1.61 12.51; C98 8.17 2.97 12.39; C99 7.01 3.26 13.30; F100 6.14 2.25 13.42; F101 7.39 3.62 14.53; F102 6.29 4.35 12.81; O103 8.98 4.11 12.41; H104 8.12 0.92 13.10"}, {"state": "Hhfac", "formula": "C₅H₂O₂F₆", "bonded_neighbours_Å": {"H1": "O14 1.01"}, "bader_charges_e": {"H1": 0.65, "O14": -1.16}}, {"state": "H₂", "formula": "H₂", "bonded_neighbours_Å": {"H1": "H2 0.74"}, "bader_charges_e": {"H1": 0.0, "H2": 0.0}}, {"state": "the surface without its Mo atom", "formula": "Mo₇₅", "work_function_eV": 4.85, "dipole_e_Å": 0.0}, {"state": "Mo(hfac)₂", "formula": "MoC₁₀H₂O₄F₁₂", "other_starts_relaxed_by_dft_lie_higher_by_eV": [0.21, 0.52], "bonded_neighbours_Å": {"Mo1": "O16 2.07, O2 2.07, O14 2.07, O28 2.07"}, "bader_charges_e": {"Mo1": 1.57, "O2": -1.2, "O14": -1.2, "O16": -1.2, "O28": -1.2}, "moments_muB": {"molecule": 4.0, "Mo1": 3.39}, "homo_lumo_gap_eV": {"r²SCAN+rVV10": 1.01}, "positions_Å": "Mo1 10.50 8.49 11.50; O2 11.16 8.70 13.46; C3 10.48 9.07 14.47; C4 11.31 9.11 15.75; F5 12.35 9.94 15.61; F6 11.79 7.89 16.02; F7 10.60 9.51 16.81; C8 9.14 9.43 14.51; C9 8.32 9.42 13.38; C10 6.85 9.82 13.52; F11 6.58 10.86 12.72; F12 6.52 10.17 14.77; F13 6.06 8.80 13.15; O14 8.64 9.10 12.19; H15 8.71 9.72 15.45; O16 12.36 7.89 10.82; C17 12.68 7.59 9.63; C18 14.15 7.19 9.50; F19 14.42 6.13 10.27; F20 14.49 6.87 8.24; F21 14.94 8.20 9.89; C22 11.87 7.58 8.50; C23 10.52 7.93 8.54; C24 9.69 7.89 7.25; F25 8.67 7.04 7.38; F26 10.41 7.51 6.19; F27 9.19 9.10 6.99; O28 9.84 8.29 9.55; H29 12.30 7.29 7.55"}]}, "run_times": ["r²SCAN+rVV10 relaxation in our DFT code, with the learned potential PET-MAD choosing the steps, 8 runs (76 to 104 atoms): 728 to 1,486 s each on 32 vCPUs (AMD EPYC, Intel Xeon).", "r²SCAN+rVV10 single point in our DFT code, with a search for lower electronic states, 8 runs (76 to 104 atoms): 833 to 1,357 s each on 32 vCPUs (AMD EPYC).", "rev-vdW-DF2 single point in our DFT code, with a search for lower electronic states, 2 runs (75 to 76 atoms): 564 to 715 s each on 16 vCPUs (AMD EPYC).", "RPBE single point in our DFT code, with a search for lower electronic states, 2 runs (75 to 76 atoms): 452 to 505 s each on 16 vCPUs (AMD EPYC, Intel Xeon).", "search for low forms with the learned potential PET-MAD and D3(BJ), 3 runs (75 to 104 atoms): 1,080 to 1,743 s each on 16 vCPUs (AMD EPYC, Intel Xeon).", "anneals by molecular dynamics, and relaxations with a learned potential, and not DFT, 3 runs (75 to 104 atoms): 60 to 121 s each on one shared H100.", "rev-vdW-DF2 single point in our DFT code, with a search for lower electronic states, 2 runs (90 to 104 atoms): 360 to 401 s each on 32 vCPUs (AMD EPYC).", "RPBE single point in our DFT code, with a search for lower electronic states, 2 runs (90 to 104 atoms): 334 to 409 s each on 32 vCPUs (AMD EPYC).", "search for a molecule's low forms with the learned potential OrbMol-v2, 3 runs (2 to 29 atoms): 16 to 580 s each on 8 vCPUs (AMD EPYC).", "r²SCAN+rVV10 relaxation of a molecule in our DFT code, with the learned potential OrbMol-v2 choosing the steps, 7 runs (2 to 29 atoms): 10 to 955 s each on 16 vCPUs (AMD EPYC).", "r²SCAN+rVV10 single point of a molecule in our DFT code, with a search for lower electronic states, 4 runs (15 to 29 atoms): 29 to 353 s each on 16 vCPUs (AMD EPYC).", "rev-vdW-DF2 single point of a molecule in our DFT code, with a search for lower electronic states, 2 runs (15 to 29 atoms): 20 to 117 s each on 16 vCPUs (AMD EPYC).", "RPBE single point of a molecule in our DFT code, with a search for lower electronic states, 2 runs (15 to 29 atoms): 13 to 57 s each on 16 vCPUs (AMD EPYC).", "r²SCAN+rVV10 single point of a molecule in our DFT code, with a search for lower electronic states (2 atoms): 37 s on 8 vCPUs (AMD EPYC).", "rev-vdW-DF2 single point of a molecule in our DFT code, with a search for lower electronic states (2 atoms): 16 s on 8 vCPUs (AMD EPYC).", "RPBE single point of a molecule in our DFT code, with a search for lower electronic states (2 atoms): 8 s on 8 vCPUs (AMD EPYC).", "r²SCAN+rVV10 relaxation in our DFT code, with the learned potential PET-MAD choosing the steps (75 atoms): 216 s on 16 vCPUs (AMD EPYC).", "r²SCAN+rVV10 single point in our DFT code, with a search for lower electronic states (75 atoms): 1,522 s on 16 vCPUs (Intel Xeon).", "r²SCAN+rVV10 single point of the bulk crystal in our DFT code, with a search for lower electronic states (1 atoms): 14 s on 16 vCPUs (AMD EPYC).", "rev-vdW-DF2 single point of the bulk crystal in our DFT code, with a search for lower electronic states (1 atoms): 10 s on 16 vCPUs (AMD EPYC).", "RPBE single point of the bulk crystal in our DFT code, with a search for lower electronic states (1 atoms): 9 s on 16 vCPUs (AMD EPYC)."]}